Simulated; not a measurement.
{"formula": "Sr2In7Sn", "space_group": "P-4m2", "property": "Bader charges", "method": {"name": "r²SCAN, with Bader's analysis of the density", "program": "our DFT code", "known_error": "In our tests on over 100 crystals, our DFT code's and VASP's mean charges of an element differed by 0.01 e in the median, and by about 0.3 e at most, in perchlorates, where our DFT code's match a calculation with all the electrons."}, "notes": ["Sites are numbered by element in the order of the structure's list, and are given only where an element's atoms differ by 0.05 e or more.", "A Bader charge is not an oxidation state: in a salt it's usually smaller, and in an alloy it also counts how the atoms share the space.", "Our own script averages the atoms' charges, and gives any maximum of the density on a bond between two like atoms of a non-metal or metalloid to those atoms.", "Electrons between the atoms, as in an electride, count as an atom's unless the density has a maximum there.", "The values leave out spin–orbit coupling.", "The remaining notes are on the crystal's structure and ground state.", "r²SCAN puts grey tin, the reference for Sn, about 0.1 eV per atom too far below white tin, the metal (against the real difference in Mehl et al., arXiv:2010.07168). So a metal's formation energy can be about 0.1 eV too high for each Sn atom, as our fit to measured intermetallics also finds, with a wide scatter. That changes its energy above the hull only where elemental Sn is a competing phase."], "values": {"mean_charges_e": {"Sr": 1.44, "In": -0.35, "Sn": -0.45}, "charges_of_unlike_sites_e": {"In1": -0.27, "In2": -0.27, "In3": -0.27, "In4": -0.35, "In5": -0.46}, "mean_basin_volumes_Å3": {"Sr": 23.4, "In": 31.0, "Sn": 33.5}}, "structure": {"cell": {"a": 4.999, "c": 11.901}, "sites": [["Sr", "2g", 0, 0.5, 0.2494], ["In", "1a", 0, 0, 0], ["In", "1b", 0.5, 0.5, 0], ["In", "1c", 0.5, 0.5, 0.5], ["In", "2g", 0, 0.5, 0.6331], ["In", "2g", 0, 0.5, 0.8669], ["Sn", "1d", 0, 0, 0.5]], "relaxed_in": "r²SCAN", "starting_structure": "a guess, made by putting other elements into a known structure and scaling its cell"}, "ground_state": {"method": "r²SCAN", "program": "our DFT code", "energy_above_hull_meV_per_atom": 26, "magnetic_order": "none"}, "run_times": {"this_property": ["Our DFT code, r²SCAN single point with Bader charges (10 atoms, 294 k-points): 48 s on 4 vCPUs (AMD EPYC)."]}}